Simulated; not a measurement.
{"formula": "SrClF", "space_group": "P4/nmm", "property": "the elastic constants, and the bulk, shear and Young's moduli", "method": {"name": "small strains, starting from the crystal as relaxed in r²SCAN+rVV10", "program": "our DFT code", "run_in": "r²SCAN+rVV10", "as_run": ["Our DFT code strained the relaxed crystal, in r²SCAN+rVV10."], "in_general": "The cell is strained slightly along each independent direction, its atoms are relaxed, and the elastic constants are read from the stresses, in the ground state's own method and magnetic order. The moduli are Hill's means for a dense polycrystal at 0 K. They say how a perfect crystal gives at first, and nothing of when it yields or breaks. Our DFT code, VASP or ABINIT gives the forces and stresses, and our own scripts fit the constants to them. Outside our DFT code they also relax the atoms, and they correct VASP's stress for its cutoff."}, "notes": ["Our DFT code strained the relaxed crystal, in r²SCAN+rVV10."], "structure": {"origin_choice": 2, "cell": {"a": 4.101, "c": 6.935}, "sites": [["Sr", "2c", 0.25, 0.25, 0.201], ["Cl", "2c", 0.25, 0.25, 0.6451], ["F", "2a", 0.75, 0.25, 0]], "relaxed_in": "r²SCAN+rVV10", "starting_structure": "a measured one from the Crystallography Open Database"}, "values": {"bulk_modulus_in_GPa": 58, "shear_modulus_in_GPa": 30, "Young's_modulus_in_GPa": 76}, "notes_on_the_results": {"notes": ["Elastic constants in GPa (atoms relaxed under strains of about 1%, x along a and y in the plane of a and b): C₁₁ = 99.0, C₁₂ = 30.9, C₁₃ = 44.4, C₃₃ = 81.8, C₄₄ = 31.6, C₆₆ = 34.2.", "A polycrystal, by Hill's mean: bulk modulus 57.7 GPa, shear modulus 29.5 GPa, Young's modulus 75.6 GPa, Poisson's ratio 0.28."]}, "run_times": {"this_calculation": ["Our DFT code, r²SCAN+rVV10 relaxation in a fixed cell for the elastic constants, 2 runs (6 atoms, 150 k-points, 4 steps): 5 to 6 s each on 16 vCPUs (AMD EPYC).", "Our DFT code, r²SCAN+rVV10 relaxation in a fixed cell for the elastic constants, 2 runs (6 atoms, 150 k-points): 8 s (3 steps) and 10 s (4 steps) on 4 vCPUs (Intel Xeon).", "Together these used 4.1 vCPU-minutes."]}}